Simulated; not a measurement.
{"formula": "NbS2Cl2", "space_group": "C2/m", "property": "relaxed structure and ground state", "method": {"name": "r²SCAN-L", "program": "VASP 6.6.1", "in_general": "The crystal is relaxed with density functional theory in VASP, a plane-wave PAW code, using r²SCAN-L, a meta-GGA functional that takes the density's Laplacian in place of the orbitals' kinetic energy, with spin. DFT starts from a learned potential's guess (PET-MAD or PET-OMat) where that lies near the starting structure, and from the starting structure too where the guess goes far. A few collinear magnetic orders are tried wherever a moment survives, and the relaxation keeps the starting symmetry unless such an order lowers it. All this is at 0 K, for perfectly ordered crystals, without zero-point energy, spin–orbit coupling, a Hubbard U or long-range dispersion forces. VASP gives the energies, forces and stresses, and our own optimiser moves the atoms and the cell, with the stress corrected for the finite cutoff. With moments it converges badly in VASP at these settings. In our tests on 16 small magnets a tenth of its runs failed, and only four crystals had a result after four or more hours on 16 CPUs. Four elements that it doesn't take here converged in it to energies that seem too low by over 0.1 eV per atom, and a compound could do the same.", "caveats": ["In our tests this functional took one or more elements, which it isn't run on, to energies that seem too low by over 0.1 eV per atom. A compound could do the same."]}, "values": {"volume_Å3_per_atom": 22.76, "density_g_per_cm3": 3.33, "formation_energy_eV_per_atom": -1.204, "band_gap_eV": 1.57, "least_direct_gap_eV": 1.57, "magnetic_order": "none"}, "structure": {"cell": {"a": 6.306, "b": 11.135, "c": 6.941, "beta": 110.91}, "sites": [["Nb", "4g", 0, 0.1293, 0], ["S", "4i", 0.1496, 0, 0.3141], ["S", "4i", 0.3428, 0, 0.137], ["Cl", "8j", 0.2223, 0.2076, 0.7781]], "relaxed_in": "r²SCAN-L", "starting_structure": "a measured one from the Crystallography Open Database", "before_relaxation": {"space_group": "C2/m", "cell": {"a": 6.278, "b": 11.091, "c": 6.693, "beta": 111.06}, "sites": [["Nb", "4g", 0, 0.1295, 0], ["S", "4i", 0.1468, 0, 0.3242], ["S", "4i", 0.3441, 0, 0.1477], ["Cl", "8j", 0.2214, 0.2077, 0.7653]]}}, "measured": ["Measured at an unlisted temperature: a = 6.278 Å, b = 11.091 Å, c = 6.693 Å and β = 111.06° (Rijnsdorp et al., Journal of Solid State Chemistry 30, 365, 1979; COD 1522781). The relaxed volume is 4.7% larger. In the measured cell, the relaxed fractional coordinates put every atom within 0.09 Å of its measured place."], "notes_on_the_results": {"notes": ["Relaxed NbS₂Cl₂: space group C2/m, 10 atoms in the primitive cell, 22.76 Å³ per atom, 3.33 g/cm³", "Neighbours: Nb has 4 S (2 at 2.49 and 2 at 2.50 Å), 4 Cl (2 at 2.58 and 2 at 2.61 Å) and 1 Nb at 2.88 Å. S1 has 1 S at 2.02 Å and 2 Nb at 2.50 Å. S2 has 1 S at 2.02 Å and 2 Nb at 2.49 Å. Cl has 2 Nb at 2.58 and 2.61 Å (106° apart).", "The strongest bonds, judged by their lengths, form layers, and the shortest contact between those is S–S at 3.70 Å.", "Formation energy: −1.204 eV per atom, from bcc Nb (space group Im-3m), orthorhombic S₈ (space group Fddd) and Cl₂ molecules.", "Magnetism: no moments survive from a start with parallel spins.", "Band gap (r²SCAN-L): 1.57 eV, direct, at the zone-boundary point k = (0, 1, 0.5). Here k is in the reciprocal axes of the conventional cell."]}, "run_times": {"this_calculation": ["VASP, r²SCAN-L single point (10 atoms, 3×3×3 k-mesh, spin-polarised, light settings): 3.3 min on 4 vCPUs (AMD EPYC).", "The learned potential PET-OMat, finite-difference Hessian to precondition DFT's relaxation, 2 runs (10 atoms): 11 to 12 s each on 4 vCPUs (AMD EPYC).", "VASP, r²SCAN-L relaxation, 2 runs (10 atoms): 4.0 min (3×3×3 k-mesh, 4 steps) and 4.9 min (100 k-points, 3 steps) on 16 vCPUs (AMD EPYC).", "VASP, r²SCAN-L single point with band energies (10 atoms, 45 k-points, bands at 141 k-points): 4.1 min on 16 vCPUs (AMD EPYC).", "Together these used 3.7 vCPU-hours."]}}